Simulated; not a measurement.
{"formula": "Ba3Y4O9", "space_group": "R32", "property": "pair of antisites", "of": {"defect": "Ba and Y on each other's sites", "charge": 0}, "method": {"name": "r²SCAN supercell, relaxed in a fixed cell", "program": "dft", "known_error": "It wasn't checked against measurement; in seven tests a larger cell changed it by up to 0.34 eV, and may change it by more where the two atoms aren't neighbours or leave their sites."}, "notes": ["Only the neutral defect was calculated, though in a crystal with a gap a charged one may cost less.", "An element's sites are numbered in the order in which the structure lists them.", "The remaining notes are on the crystal's structure and ground state.", "The gap in r²SCAN is typically 20 to 30% too narrow, by our tests."], "structure": {"cell": {"a": 6.096, "c": 25.438}, "sites": [["Ba", "3a", 0, 0, 0], ["Ba", "6c", 0, 0, 0.4169], ["Y", "6c", 0, 0, 0.1565], ["Y", "6c", 0, 0, 0.2819], ["O", "9d", 0.4357, 0, 0], ["O", "18f", 0.0138, 0.5694, 0.4437]], "relaxed_in": "r²SCAN", "starting_structure": "a calculated one from the Materials Project"}, "values": {"energy_to_exchange_two_nearby_atoms_eV": null}, "ground_state": {"method": "r²SCAN", "program": "dft", "energy_above_hull_meV_per_atom": 24, "magnetic_order": "none"}, "notes_on_the_results": {"notes": ["Its energy isn't settled. Of the 15 atoms over 5.0 Å away, it moves 3 by more than the 0.5 Å that is allowed. The largest such move is O's 0.91 Å, so the supercell may be too small for it, or the crystal unstable. The crystal itself has a lower form, into which the defect lets it relax. With both atoms back on their own sites, the supercell of 64 atoms relaxes to 13 meV per atom under the crystal, or 0.81 eV in all. There O has moved furthest, by 0.87 Å, and to within 0.1 Å the space group is R3. In a supercell of 64 atoms that repeats every 11.0 Å, the calculation gave 1.38 eV for the exchange of Ba2–Y1 (3.98 Å). The swap is set against the supercell relaxed without it, which lies 0.81 eV under the undistorted crystal. A lone swap's energy in this crystal may be very different, so nothing here counts as a value. A learned potential (PET-OMat) gave DFT its first guess.", "The remaining notes are on the crystal's structure and ground state.", "The crystal's relaxation began in space group R3 with 16 atoms in the primitive cell, and ended within 0.03 Å of the higher symmetry of space group R32."]}, "run_times": {"this_property": ["The learned potential PET-OMat, relaxations of a supercell with an antisite pair (64 atoms, 12 defect positions): 64 s on 16 vCPUs (AMD EPYC).", "r²SCAN relaxation in a fixed cell, 9 runs (64 atoms, 9 k-points): from 24 s (6 steps) to 68 s (10 steps) on 16 vCPUs (AMD EPYC), summing to 6.7 min.", "r²SCAN single point, 19 runs (64 atoms): from 18 s to 65 s (both of those: 9 k-points, spin-polarised) on 16 vCPUs, summing to 14 min.", "r²SCAN single point, 2 runs (16 atoms): 10 s (36 k-points) and 18 s (108 k-points) on 4 vCPUs (AMD EPYC).", "Together these used 5.7 vCPU-hours.", "Its runs, timed or not, include those on the perfect crystal."]}}